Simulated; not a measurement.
{"formula": "FeHf(SO4)3", "space_group": "Cc", "property": "lattice thermal conductivity", "of": {"temperature_K": 300}, "method": {"name": "harmonic phonons by finite displacements in r²SCAN+U", "program": "Our DFT code for the forces and phonopy 4.13 for the interpolation, with our own scripts for the force constants and sums", "known_error": "In our tests of r²SCAN, 11 of 136 crystals with a measured structure had an imaginary mode, and in 7 crystals whose lowest mode was at 20i to 73i cm⁻¹, VASP's lay within 9 cm⁻¹ of it."}, "notes": ["The values leave out spin–orbit coupling.", "The remaining notes are on the crystal's structure and ground state.", "In our tests on oxides, the gap in r²SCAN with a U missed measured ones by 0.5 eV on average, and was about as often too wide as too narrow.", "r²SCAN+U can choose the wrong magnetic order, or give one to a crystal that really has none.", "With a U, an order of the d orbitals can distort a crystal far more than it really does."], "caution": "Some of these results are doubtful; see the notes after them.", "structure": {"cell": {"a": 15.127, "b": 8.747, "c": 9.151, "beta": 124.34}, "sites": [["Fe", "4a", 0, 0.2479, 0], ["Hf", "4a", 0.2153, 0.2493, 0.6226], ["S", "4a", 0.1051, 0.034, 0.805], ["S", "4a", 0.2533, 0.3986, 0.3161], ["S", "4a", 0.461, 0.0982, 0.7974], ["O", "4a", 0.024, 0.0568, 0.1564], ["O", "4a", 0.0599, 0.142, 0.8639], ["O", "4a", 0.06, 0.3222, 0.4435], ["O", "4a", 0.1573, 0.3235, 0.1753], ["O", "4a", 0.1704, 0.1181, 0.7542], ["O", "4a", 0.1842, 0.0687, 0.4541], ["O", "4a", 0.2429, 0.4317, 0.7846], ["O", "4a", 0.2646, 0.3777, 0.4887], ["O", "4a", 0.3479, 0.3454, 0.3284], ["O", "4a", 0.3705, 0.1743, 0.7933], ["O", "4a", 0.4467, 0.1211, 0.6286], ["O", "4a", 0.4652, 0.0621, 0.3382]], "relaxed_in": "r²SCAN+U (U = 2.5 eV on Fe)", "starting_structure": "a guess, made by putting other elements into another crystal's structure, and relaxing or resizing it with learned potentials"}, "values": {"conductivity_W_per_m_K": null}, "ground_state": {"method": "r²SCAN+U", "program": "our DFT code", "energy_above_hull_meV_per_atom": 0, "magnetic_order": "antiferromagnetic"}, "notes_on_the_results": {"notes": ["No conductivity was calculated, since the Boltzmann equation needs every phonon to be real.", "There are imaginary modes at 2 of the 6 wavevectors that were calculated. The lowest calculated mode is 25i cm⁻¹ at Γ. It has 96% of its kinetic energy on O. O moves furthest. So the crystal would distort at 0 K, unless zero-point motion prevents it. Heat can make such a structure stable, which harmonic phonons can't show.", "Its d or f orbitals are ordered, and how its modes split depends on which of their states the search found.", "The remaining notes are on the crystal's structure and ground state.", "The crystal's relaxation began in space group R3c with 34 atoms in the primitive cell, and didn't keep that symmetry."]}, "run_times": {"this_property": ["Our DFT code, r²SCAN+U single point, 462 runs (spin-polarised): from 70 s (34 atoms, 48 k-points) to 11 min (68 atoms, 24 k-points) on 16 vCPUs, summing to 36 h.", "Our DFT code, PBEsol+U single point, 3 runs (34 atoms, spin-polarised): from 29 s (24 k-points) to 2.1 min (72 k-points) on 16 vCPUs (Intel Xeon), summing to 3.5 min.", "Our DFT code, PBEsol+U search for the lowest filling of the orbitals (34 atoms, 9 k-points, spin-polarised, light settings): 6.7 min on 4 vCPUs (Intel Xeon).", "Our DFT code, PBEsol+U relaxation (34 atoms, 24 k-points, spin-polarised, 8 steps): 3.0 min on 16 vCPUs (Intel Xeon).", "Our DFT code, PBEsol+U single point with band energies, 2 runs (34 atoms, 72 k-points, spin-polarised): 2.9 min (bands at 113 k-points) and 4.8 min (bands at 93 k-points) on 16 vCPUs (Intel Xeon).", "Our DFT code, PBEsol+U DFPT permittivity and Born charges with their ground state (34 atoms, 3×3×3 k-mesh, spin-polarised): 22 min on 16 vCPUs (Intel Xeon).", "phonopy, phonon spectrum and thermal properties from given force constants (34 atoms): 22 s on 4 vCPUs (AMD EPYC).", "phonopy, phonon density of states from given force constants (34 atoms): 9 s on 4 vCPUs (AMD EPYC).", "Together these used 587 vCPU-hours."]}}